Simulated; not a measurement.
{"formula": "Ra(OH)Br·2H2O", "space_group": "P4/nmm", "property": "spin–orbit splittings at the band edges", "method": {"name": "r²SCAN with spin–orbit coupling", "program": "dft", "known_error": "In our tests on 11 semiconductors with no atom heavier than tellurium, r²SCAN's split-off energies were typically 5% under the measured ones (in Carrier and Wei, arXiv:cond-mat/0403409), while its gaps are usually too narrow, and its spin splittings have had only one test against measurement (Sakano et al., arXiv:1205.3005)."}, "notes": ["The bands, and so the gap, were made self-consistent with spin–orbit coupling, with no atom moved.", "The crystal has an inversion, which with time reversal keeps every level twofold, so no band's spins are split.", "The remaining notes are on the crystal's structure and ground state.", "Nearly all the compounds of Ra from which the hull is built are copies of like elements' compounds, so a missing competing phase is likelier than usual.", "The gap in r²SCAN+rVV10 is typically 20 to 30% too narrow, by our tests."], "values": {"r²SCAN_gap_without_the_coupling_eV": 5.3, "r²SCAN_gap_with_the_coupling_eV": 5.29, "valence_top_at": "Γ", "conduction_bottom_at": "Γ", "valence_spin_splitting_meV": 0, "valence_spin_splitting_coefficient_α_eV_Å": 0, "conduction_spin_splitting_meV": 0, "conduction_spin_splitting_coefficient_α_eV_Å": 0}, "structure": {"origin_choice": 2, "cell": {"a": 4.634, "c": 11.744}, "sites": [["Ra", "2c", 0.25, 0.25, 0.1955], ["O", "2c", 0.25, 0.25, 0.5611], ["O", "4f", 0.75, 0.25, 0.3369], ["H", "2c", 0.25, 0.25, 0.4792], ["H", "8i", 0.25, 0.5726, 0.6135], ["Br", "2c", 0.25, 0.25, 0.9001]], "relaxed_in": "r²SCAN+rVV10", "starting_structure": "a guess, made by putting other elements into another crystal's structure, with its cell estimated from like compounds, by learned potentials and a fit to DFT's volumes"}, "ground_state": {"method": "r²SCAN+rVV10", "program": "dft", "energy_above_hull_meV_per_atom": 0, "magnetic_order": "none"}, "notes_on_the_results": {"notes": ["Without the coupling, neither edge is a threefold level that lies clear of the other bands, so no split-off energy is given."]}, "run_times": {"this_property": ["r²SCAN single point, 2 runs (20 atoms): 17 s (36 k-points) and 25 s (144 k-points) on 4 vCPUs (Intel Xeon).", "r²SCAN single point with band energies, 2 runs (20 atoms, 36 k-points): 12 s (bands at 3 k-points) and 34 s (bands at 42 k-points) on 4 vCPUs (Intel Xeon).", "r²SCAN+SOC single point with band energies (20 atoms, 36 k-points, with a search for the band edges over many further k-points): 2.6 min on 16 vCPUs (Intel Xeon).", "Together these used 47 vCPU-minutes."]}}